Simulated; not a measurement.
{"material": "amorphous SiO₂/largely crystalline HfO₂ with an oxide layer of 50% Dy and 50% Pa", "family": "dipole layers between amorphous silica and largely crystalline hafnia", "design": {"dopant": "Dy", "codopant": "Pa", "share": 50}, "added_cations_1e14_per_cm2": {"Dy": 3.63, "Pa": 3.63}, "method": "Learned potentials made this structure. NEP89 quenched the two films, and PET-MAD relaxed them, and then, with every mass set to 25 u, melted the middle of the stack at 5000 K, held it at 3200 K for 4.5 ps, cooled it to 1400 K in 9 ps and then to 100 K, and relaxed it. r²SCAN in our DFT code at 500 eV (PAW, Γ point, dipole correction) then relaxed it for up to 12 steps, towards 0.12 eV/Å. Atoms tagged 0 stayed where the potentials put them, and those tagged 2 moved as one body. The undoped stacks' and crystalline oxides' values were calculated beforehand in our DFT code, with the same PAW files. A threshold shift is the vacuum step of a blank, which is the same stack with a layer of HfO₂, less this stack's. The learned potential is poor for open 4f shells, so it melted Y in place of Dy, and only the DFT relaxation tells the two apart. There Dy is trivalent, with its 4f electrons held in the core, so their levels are left out of the gap.", "check_against_measurements": "This method missed its check: for six elements, differences between mean shifts were 0.32 V off, where 0.25 was allowed and predicting no change gives 0.44. That supports a large change's direction, and not its size. The other quantities are unchecked. Measured with Dy alone, in other stacks: about −0.25 V from a 1 nm cap, of which an unknown share reached the interface (Van Elshocht et al., Journal of Vacuum Science and Technology B 27, 209, 2009). No measured shift was compared for Pa.", "limits": "There is no silicon channel, gate metal or fixed charge, and the layer was put at the interface by hand. The potentials have no explicit long-range electrostatics. PET-MAD's energies favour large dipoles more than r²SCAN's do, so it probably exaggerates differences between layers. The slab's free faces can set its gap. The melt's height is fixed by an assumed volume for each oxide, which the added thickness mostly repeats.", "note": "This is one small glass. Its step scatters from glass to glass by 0.6 to 1.2 V, depending on the layer, so only the mean of many is a prediction. A state's shares are as our DFT code divides it among the atoms, and another division would give other shares.", "caution": "Some of these results are doubtful; see the notes after them.", "zero_of_the_shifts": "The blank only adds HfO₂ to HfO₂, which should shift nothing, yet its vacuum step lies 0.26 ± 0.05 V from that of the stack with no layer, for an unknown cause. So the zero of these shifts is unsure by about that much, and those from the blank were mostly more negative than the measured ones. This layer's mean shift is negative from the blank and positive from the stack with no layer, so the calculation doesn't show which way it moves a threshold.", "threshold_shift_of_all_cells_V": {"mean": -0.192, "standard_error": 0.068, "cells": 128, "mean_from_the_stack_with_no_layer": 0.073}, "r2SCAN": {"vacuum_step_hafnia_less_silica_eV": -1.111, "slab_gap_eV": 2.687, "highest_filled_state_shares": {"O": 0.94, "Si": 0.02, "Hf": 0.02, "Dy": 0.01, "Pa": 0.01}, "lowest_empty_state_shares": {"O": 0.09, "Si": 0.0, "Hf": 0.0, "Dy": 0.0, "Pa": 0.9}, "threshold_shift_V": -0.579, "largest_force_left_eV_per_angstrom": 0.848, "dopants": {"Dy": {"effective_coordination_number": 5.54, "oxygen_bond_angstrom": 2.248, "share_of_its_oxygens_on_Si": 0.32, "share_of_its_oxygens_on_Hf": 0.53}, "Pa": {"effective_coordination_number": 5.47, "oxygen_bond_angstrom": 2.187, "share_of_its_oxygens_on_Si": 0.55, "share_of_its_oxygens_on_Hf": 0.36}}, "Si_O_Si_bridges": 39, "oxygens_on_one_Si": 17, "O_O_bonds": 0}, "structure_from_the_learned_potentials": {"cell_angstrom": [10.5, 10.5, 30.0], "elements": "O O O O O O O O O Si O O Si Si O Si Si Si O O O O O O O Si O O O O O Si O O O O O O O O O O Si Si Si O Si O O O Si O O O Si Si O O Si Si Si O Si O Si Si O O Si O Si Si O Hf O O O O O O O Hf Hf O O O Hf Hf O Hf O O O Hf Hf O Hf O O O Hf O O O O O O Hf O O O O Hf O O Hf O Hf Hf O O O O Hf O Hf O O O O O Hf O Hf Hf O Hf Hf O Hf O Hf O O O Dy Dy O O O O O Pa O O Pa O O Pa Dy O O O O O Pa Dy O", "tags": "100100010010101110101101110110001101111000110010000000101110111110110000222121121221112121122211111112121211212221111122122112111222221221222122111111111111111111111111", "positions_angstrom": [[4.433, 1.597, 9.779], [7.977, 2.748, 7.126], [0.426, 9.484, 7.708], [0.59, 8.049, 15.367], [2.584, 2.646, 5.998], [4.185, 0.449, 6.459], [9.515, 9.741, 5.521], [1.638, 5.753, 10.156], [2.039, 4.202, 8.024], [7.746, 1.691, 8.321], [0.424, 9.76, 12.132], [6.371, 1.012, 7.864], [2.931, 1.519, 9.556], [0.568, 9.525, 6.082], [3.831, 0.128, 12.361], [5.464, 5.626, 9.809], [1.344, 5.452, 11.732], [9.56, 9.828, 8.496], [6.44, 9.86, 10.524], [1.297, 8.131, 5.584], [8.511, 6.085, 10.448], [1.837, 1.746, 10.681], [8.597, 4.931, 5.884], [8.768, 8.276, 12.083], [7.475, 1.912, 9.912], [2.129, 2.174, 16.134], [0.085, 3.268, 6.496], [5.259, 5.145, 11.339], [5.953, 7.205, 9.773], [8.351, 9.051, 7.74], [9.152, 0.88, 8.326], [5.559, 10.349, 7.117], [3.565, 2.675, 12.539], [7.797, 6.377, 13.118], [2.138, 6.81, 7.76], [4.156, 8.59, 10.925], [9.653, 9.285, 9.957], [6.086, 1.55, 12.099], [1.189, 3.86, 11.945], [9.245, 4.48, 8.468], [2.243, 1.184, 8.15], [7.773, 6.522, 7.835], [8.882, 6.603, 11.941], [9.876, 7.625, 16.375], [9.147, 3.828, 6.96], [1.614, 5.299, 5.701], [4.652, 1.416, 12.83], [8.038, 7.598, 5.499], [1.598, 0.23, 5.748], [6.657, 4.666, 9.095], [1.607, 3.85, 6.506], [4.051, 5.562, 9.018], [10.165, 6.702, 6.864], [6.602, 9.758, 5.978], [7.037, 0.808, 11.022], [1.216, 6.734, 6.425], [1.187, 1.598, 13.324], [1.648, 9.242, 20.863], [5.419, 8.753, 9.868], [2.69, 1.112, 6.581], [4.022, 9.018, 12.524], [2.82, 8.588, 13.522], [9.509, 9.644, 11.506], [5.458, 8.592, 13.264], [1.87, 2.424, 12.198], [8.066, 5.465, 9.016], [2.651, 5.829, 12.623], [8.415, 0.323, 11.79], [8.619, 6.443, 6.462], [5.19, 9.317, 8.349], [2.451, 5.576, 8.772], [8.099, 9.102, 6.128], [5.536, 3.934, 22.684], [4.067, 7.434, 24.071], [2.771, 2.188, 24.446], [4.23, 5.721, 20.634], [5.213, 9.184, 24.497], [6.999, 5.672, 20.815], [6.183, 1.902, 16.849], [8.066, 3.936, 22.494], [4.962, 1.314, 14.398], [6.653, 5.684, 22.975], [1.402, 2.187, 22.972], [4.147, 2.127, 20.574], [9.526, 5.944, 20.117], [9.491, 2.227, 20.55], [1.404, 9.186, 22.969], [0.703, 5.574, 18.704], [10.464, 2.184, 24.498], [3.082, 0.42, 20.39], [9.89, 3.926, 18.756], [2.772, 9.189, 24.444], [2.77, 5.69, 24.445], [4.066, 0.434, 24.074], [8.48, 4.026, 20.263], [3.492, 2.28, 17.142], [3.11, 3.934, 20.414], [8.995, 9.964, 14.683], [1.656, 2.192, 20.803], [7.16, 4.008, 18.746], [5.647, 9.067, 19.29], [2.816, 7.436, 22.487], [9.423, 9.139, 20.354], [5.211, 5.684, 24.497], [9.664, 0.637, 18.66], [8.021, 5.687, 24.451], [6.996, 2.117, 20.801], [3.627, 4.476, 16.866], [0.286, 3.937, 22.685], [3.988, 5.75, 15.102], [0.287, 7.436, 22.684], [10.465, 9.186, 24.497], [9.317, 7.436, 24.077], [2.392, 0.681, 15.518], [7.126, 0.163, 18.739], [5.691, 5.737, 19.091], [1.426, 7.595, 18.947], [0.467, 9.362, 19.085], [4.065, 3.933, 24.075], [8.067, 0.436, 22.492], [6.905, 9.204, 20.886], [8.023, 2.188, 24.452], [8.068, 7.435, 22.493], [0.518, 2.246, 19.008], [1.697, 5.651, 20.723], [6.654, 2.186, 22.977], [4.178, 9.161, 20.687], [7.012, 7.473, 18.868], [2.331, 5.887, 17.234], [2.816, 0.436, 22.488], [5.538, 0.436, 22.685], [9.319, 0.434, 24.075], [0.288, 0.436, 22.681], [1.402, 5.687, 22.971], [2.993, 7.404, 20.358], [5.213, 2.185, 24.501], [6.654, 9.185, 22.974], [8.345, 0.531, 20.375], [5.54, 7.435, 22.684], [9.316, 3.935, 24.078], [8.022, 9.188, 24.45], [8.261, 7.428, 20.431], [2.814, 3.936, 22.49], [10.464, 5.686, 24.499], [6.641, 9.711, 15.886], [2.688, 7.406, 15.524], [0.98, 10.082, 14.095], [0.753, 2.159, 16.943], [8.617, 2.206, 16.016], [1.748, 0.395, 18.86], [5.983, 4.053, 14.348], [1.913, 3.86, 18.766], [7.448, 8.482, 14.116], [10.083, 6.271, 17.197], [2.536, 3.534, 15.319], [4.581, 0.369, 16.285], [4.459, 7.444, 18.841], [5.569, 5.242, 17.053], [8.335, 0.405, 16.682], [7.113, 3.848, 16.295], [4.529, 0.18, 18.655], [3.892, 8.99, 16.331], [8.446, 7.42, 15.587], [9.735, 8.918, 17.393], [10.446, 6.178, 12.186], [4.476, 4.829, 13.302], [5.688, 2.187, 19.041], [4.452, 4.06, 18.841]]}, "structure_after_r2SCAN": {"cell_angstrom": [10.5, 10.5, 30.0], "elements": "O O O O O O O O O Si O O Si Si O Si Si Si O O O O O O O Si O O O O O Si O O O O O O O O O O Si Si Si O Si O O O Si O O O Si Si O O Si Si Si O Si O Si Si O O Si O Si Si O Hf O O O O O O O Hf Hf O O O Hf Hf O Hf O O O Hf Hf O Hf O O O Hf O O O O O O Hf O O O O Hf O O Hf O Hf Hf O O O O Hf O Hf O O O O O Hf O Hf Hf O Hf Hf O Hf O Hf O O O Dy Dy O O O O O Pa O O Pa O O Pa Dy O O O O O Pa Dy O", "tags": "100100010010101110101101110110001101111000110010000000101110111110110000222121121221112121122211111112121211212221111122122112111222221221222122111111111111111111111111", "positions_angstrom": [[4.329, 0.943, 9.922], [7.977, 2.748, 7.126], [0.426, 9.484, 7.708], [1.024, 8.441, 15.137], [2.584, 2.646, 5.998], [4.185, 0.449, 6.459], [9.515, 9.741, 5.521], [1.62, 5.791, 10.131], [2.039, 4.202, 8.024], [7.746, 1.691, 8.321], [0.51, 9.757, 12.162], [6.371, 1.012, 7.864], [2.868, 1.22, 9.592], [0.568, 9.525, 6.082], [3.757, 0.074, 12.599], [5.469, 5.638, 9.811], [1.325, 5.422, 11.682], [9.56, 9.828, 8.496], [6.731, 9.797, 10.34], [1.297, 8.131, 5.584], [8.488, 6.089, 10.466], [1.781, 1.64, 10.649], [8.597, 4.931, 5.884], [8.823, 8.278, 12.125], [7.519, 1.945, 9.902], [2.688, 2.532, 15.82], [0.085, 3.268, 6.496], [5.291, 5.201, 11.364], [5.99, 7.195, 9.72], [8.351, 9.051, 7.74], [9.152, 0.88, 8.326], [5.559, 10.349, 7.117], [3.606, 2.64, 12.298], [7.907, 6.358, 13.202], [2.138, 6.81, 7.76], [4.424, 8.683, 10.996], [9.72, 9.306, 9.968], [6.061, 1.409, 11.886], [1.148, 3.82, 11.791], [9.245, 4.48, 8.468], [2.243, 1.184, 8.15], [7.773, 6.522, 7.835], [8.908, 6.608, 11.948], [10.43, 7.851, 16.183], [9.147, 3.828, 6.96], [1.614, 5.299, 5.701], [4.68, 1.406, 12.676], [8.038, 7.598, 5.499], [1.598, 0.23, 5.748], [6.657, 4.666, 9.095], [1.607, 3.85, 6.506], [4.051, 5.562, 9.018], [10.165, 6.702, 6.864], [6.602, 9.758, 5.978], [7.173, 0.744, 10.945], [1.216, 6.734, 6.425], [1.32, 1.672, 13.325], [2.369, 9.458, 20.525], [5.574, 8.772, 9.824], [2.69, 1.112, 6.581], [4.347, 9.013, 12.58], [3.24, 8.353, 13.514], [9.592, 9.637, 11.533], [5.846, 8.978, 13.264], [1.882, 2.43, 12.094], [8.066, 5.465, 9.016], [2.626, 5.726, 12.595], [8.53, 0.36, 11.774], [8.619, 6.443, 6.462], [5.19, 9.317, 8.349], [2.451, 5.576, 8.772], [8.099, 9.102, 6.128], [6.289, 4.18, 22.385], [4.819, 7.681, 23.772], [3.524, 2.434, 24.147], [4.98, 5.976, 20.301], [5.966, 9.43, 24.198], [7.75, 5.903, 20.494], [6.85, 2.035, 16.567], [8.819, 4.182, 22.195], [5.22, 1.517, 14.183], [7.406, 5.93, 22.676], [2.155, 2.434, 22.672], [4.881, 2.384, 20.278], [10.268, 6.256, 19.784], [10.214, 2.475, 20.27], [2.156, 9.432, 22.67], [1.446, 5.764, 18.492], [11.217, 2.43, 24.199], [3.766, 0.692, 20.088], [10.569, 4.203, 18.494], [3.525, 9.435, 24.145], [3.523, 5.936, 24.146], [4.819, 0.68, 23.775], [9.163, 4.27, 19.952], [4.113, 2.625, 16.744], [3.897, 4.192, 20.132], [9.006, 9.946, 14.596], [2.382, 2.329, 20.55], [7.874, 4.217, 18.383], [6.362, 9.335, 18.976], [3.569, 7.682, 22.188], [10.161, 9.408, 20.11], [5.964, 5.93, 24.198], [10.314, 0.868, 18.323], [8.774, 5.933, 24.152], [7.742, 2.409, 20.505], [4.597, 4.689, 16.456], [1.039, 4.183, 22.386], [4.41, 6.203, 14.84], [1.04, 7.683, 22.385], [11.218, 9.432, 24.198], [10.07, 7.682, 23.778], [2.866, 0.982, 15.335], [7.795, 0.458, 18.535], [6.43, 6.021, 18.787], [2.228, 7.91, 18.475], [1.157, 9.608, 18.782], [4.818, 4.18, 23.776], [8.819, 0.682, 22.193], [7.627, 9.45, 20.582], [8.776, 2.434, 24.153], [8.821, 7.681, 22.194], [1.194, 2.482, 18.754], [2.443, 5.991, 20.418], [7.407, 2.432, 22.678], [4.913, 9.43, 20.377], [7.724, 7.736, 18.596], [3.206, 5.852, 17.169], [3.569, 0.682, 22.189], [6.291, 0.682, 22.386], [10.072, 0.681, 23.776], [1.04, 0.682, 22.382], [2.154, 5.934, 22.672], [3.727, 7.686, 20.027], [5.966, 2.431, 24.202], [7.407, 9.432, 22.675], [9.083, 0.783, 20.109], [6.293, 7.681, 22.385], [10.069, 4.181, 23.779], [8.775, 9.434, 24.151], [8.99, 7.705, 20.142], [3.567, 4.182, 22.191], [11.216, 5.932, 24.2], [6.972, 9.73, 16.096], [2.978, 7.534, 15.788], [1.786, 10.089, 13.816], [1.393, 2.657, 16.71], [9.245, 2.367, 15.78], [2.416, 0.661, 18.542], [5.822, 4.105, 14.706], [2.546, 4.044, 18.718], [7.658, 8.401, 14.293], [11.081, 6.513, 16.817], [3.111, 3.829, 14.881], [5.0, 0.576, 16.085], [5.181, 7.717, 18.521], [6.396, 5.666, 16.754], [8.778, 0.603, 16.487], [7.723, 4.008, 15.976], [5.186, 0.469, 18.361], [4.161, 9.268, 16.163], [8.988, 7.404, 15.547], [10.225, 9.06, 17.263], [10.455, 6.146, 12.173], [4.403, 4.794, 13.308], [6.423, 2.423, 18.771], [5.211, 4.288, 18.475]]}, "notes_on_the_results": {"known_limit": "Where our DFT code holds a lanthanide's 4f shell in the core, it uses pslibrary's PAW files with an added f projector. That projector was set by agreement with VASP, so a repeat in VASP isn't wholly independent. "}, "run_times": ["melt and quench of 2 cells with the learned potential PET-MAD, 64 runs (168 atoms): 2,068 to 5,717 s each on 4 vCPUs (AMD EPYC, Intel Xeon).", "r²SCAN relaxation in our DFT code, 128 runs (168 atoms): 324 to 1,745 s each on 16 vCPUs (AMD EPYC, Intel Xeon).", "HSE06 single point in our DFT code, 4 runs (168 atoms): 558 to 1,203 s each on 16 vCPUs (AMD EPYC, Intel Xeon)."]}